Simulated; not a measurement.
{"formula": "SrCuZn", "space_group": "P-6m2", "property": "plasma frequency and Fermi velocity", "method": {"name": "r²SCAN", "program": "The DFT code and BoltzTraP2 26.3.1", "known_error": "In our tests on 28 metals, its plasma frequencies missed the measured ones by 13% in the median and were mostly too high, most of all in the magnets Fe and FeSn, at 1.7 and 2.6 times the measured."}, "notes": ["BoltzTraP2 interpolated the bands from 216 irreducible k-points. The sums over the Fermi surface are at 300 K, without spin–orbit coupling. The plasma frequency is Drude's, unscreened. All electrons are taken to have one mean free path λ, which isn't calculated. Correlations that make electrons heavier are left out."], "structure": {"cell": {"a": 4.33, "c": 4.367}, "sites": [["Sr", "1a", 0, 0, 0], ["Cu", "1d", "1/3", "2/3", 0.5], ["Zn", "1f", "2/3", "1/3", 0.5]], "relaxed_in": "r²SCAN", "starting_structure": "a calculated one from the Alexandria database"}, "values": {"plasma_frequency_eV": 5.78, "rms_fermi_velocity_1e5_m_per_s": 7.56, "resistivity_times_mean_free_path_1e-16_ohm_m2": 12.3, "lowest_plasma_frequency_eV": 4.71, "highest_plasma_frequency_eV": 6.25, "resistivity_times_mean_free_path_along_best_axis_1e-16_ohm_m2": 10.8, "resistivity_times_mean_free_path_along_worst_axis_1e-16_ohm_m2": 16.8}, "ground_state": {"method": "r²SCAN", "program": "dft", "energy_above_hull_meV_per_atom": 30, "magnetic_order": "none"}, "notes_on_the_results": {"notes": ["The plasma frequency is 6.25 eV in the ab plane and 4.71 along c, with a root mean square of 5.78. On their own k-mesh, these sums have 0.53 states per eV and atom at the Fermi level.", "The resistivity times λ is 10.8 × 10⁻¹⁶ Ω m² in the ab plane and 16.8 along c, with a harmonic mean of 12.3."]}, "run_times": {"this_property": ["r²SCAN single point with band energies, 3 runs (3 atoms, 9×9×9 k-mesh): from 10 s (bands at 216 k-points) to 16 s (bands at 320 k-points) on 4 vCPUs (AMD EPYC), summing to 37 s.", "BoltzTraP2, band interpolation and Boltzmann transport, 2 runs (3 atoms, 4 bands): 12 s (216 irreducible k-points) and 14 s (96 irreducible k-points) on 4 vCPUs (AMD EPYC).", "Together these used 4.2 vCPU-minutes."]}}